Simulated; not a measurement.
{"material": "amorphous SiO₂/largely crystalline HfO₂ with an oxide layer of 75% Tc and 25% Ba", "family": "dipole layers between amorphous silica and largely crystalline hafnia", "design": {"dopant": "Tc", "codopant": "Ba", "share": 25}, "added_cations_1e14_per_cm2": {"Ba": 1.81, "Tc": 5.44}, "method": "Learned potentials made this structure. NEP89 quenched the two films, and PET-MAD relaxed them, and then, with every mass set to 25 u, melted the middle of the stack at 5000 K, held it at 3200 K for 4.5 ps, cooled it to 1400 K in 9 ps and then to 100 K, and relaxed it. r²SCAN at 500 eV (PAW, Γ point, dipole correction) then relaxed it for up to 12 steps, towards 0.12 eV/Å. Atoms tagged 0 stayed where the potentials put them, and those tagged 2 moved as one body. The undoped stacks' and crystalline oxides' values were calculated beforehand in the DFT code, with the same PAW files. A threshold shift is the vacuum step of a blank, which is the same stack with a layer of HfO₂, less this stack's. In trials with Tc alone, no chain of bonds joined the silica to the hafnia in 8 of 11 cells. The shift of such a cell is that of two separate faces with the oxide between them, and not of a bonded gate stack.", "check_against_measurements": "This method missed its check: for six elements, differences between mean shifts were 0.32 V off, where 0.25 was allowed and predicting no change gives 0.44. That supports a large change's direction, and not its size. The other quantities are unchecked. No measured shift was compared for Ba. No measured shift was compared for Tc.", "limits": "There is no silicon channel, gate metal or fixed charge, and the layer was put at the interface by hand. The potentials have no explicit long-range electrostatics. PET-MAD's energies favour large dipoles more than r²SCAN's do, so it probably exaggerates differences between layers. The slab's free faces can set its gap. The melt's height is fixed by an assumed volume for each oxide, which the added thickness mostly repeats.", "note": "This is one small glass. Its step scatters from glass to glass by 0.6 to 1.2 V, depending on the layer, so only the mean of many is a prediction. A state's shares are as the DFT code divides it among the atoms, and another division would give other shares.", "zero_of_the_shifts": "The blank only adds HfO₂ to HfO₂, which should shift nothing, yet its vacuum step lies 0.26 ± 0.05 V from that of the stack with no layer, for an unknown cause. So the zero of these shifts is unsure by about that much, and those from the blank were mostly more negative than the measured ones.", "left_out_of_the_mean_because": "the gap was under 0.2 eV", "r2SCAN": {"vacuum_step_hafnia_less_silica_eV": -0.355, "slab_gap_eV": 0.057, "highest_filled_state_shares": {"O": 0.94, "Si": 0.0, "Hf": 0.06, "Tc": 0.0, "Ba": 0.0}, "lowest_empty_state_shares": {"O": 0.52, "Si": 0.03, "Hf": 0.0, "Tc": 0.46, "Ba": 0.0}, "threshold_shift_V": -2.031, "largest_force_left_eV_per_angstrom": 0.313, "dopants": {"Ba": {"effective_coordination_number": 5.43, "oxygen_bond_angstrom": 2.701, "share_of_its_oxygens_on_Si": 0.17, "share_of_its_oxygens_on_Hf": 0.33}, "Tc": {"effective_coordination_number": 3.86, "oxygen_bond_angstrom": 1.717, "share_of_its_oxygens_on_Si": 0.08, "share_of_its_oxygens_on_Hf": 0.29}}, "Si_O_Si_bridges": 46, "oxygens_on_one_Si": 4, "O_O_bonds": 0}, "structure_from_the_learned_potentials": {"cell_angstrom": [10.5, 10.5, 32.0], "elements": "O Si Si Si O O O Si O O O Si Si O Si O Si Si Si O Si O O Si O O O Si Si O O O O O Si O O Si O O Si O O O O Si O O Si O O O O Si O Si O O O Si Si O O Si O O O O O O O O Hf O O Hf O O O O Hf O O Hf Hf O Hf O O O Hf O Hf O O O O O Hf O Hf O O O Hf O O Hf O O Hf Hf O O Hf O O O O Hf Hf O O O O Hf O Hf O O Hf O O O Hf O O O Hf O Hf O O Hf Tc O Tc O O O O O O O O O Tc O O O O O O Ba Tc O O O O O Tc O O Ba Tc", "tags": "1110001111100100011011100101100111000101100000110010101100000111001000012121221112122112221111122121211122121111212222112211112222121122222211211111111111111111111111111111111", "positions_angstrom": [[4.067, 2.844, 12.503], [4.505, 4.181, 11.638], [6.692, 6.977, 9.208], [1.159, 3.825, 6.099], [6.919, 7.622, 6.114], [6.469, 1.469, 6.336], [10.456, 4.189, 10.078], [7.45, 4.416, 10.687], [9.885, 0.416, 12.69], [7.497, 0.933, 11.345], [5.507, 9.726, 10.656], [8.874, 3.632, 6.424], [10.361, 4.846, 8.6], [3.902, 10.492, 13.225], [3.841, 4.795, 5.903], [1.033, 4.197, 7.686], [7.846, 0.888, 7.013], [7.183, 1.52, 9.868], [4.534, 0.255, 9.873], [4.77, 3.497, 5.504], [4.726, 6.682, 13.587], [9.626, 0.635, 10.195], [3.483, 8.447, 11.596], [8.081, 8.376, 6.998], [1.217, 0.791, 8.336], [8.444, 8.931, 11.753], [1.856, 8.238, 7.516], [3.114, 8.998, 13.114], [0.434, 10.479, 9.535], [8.982, 2.022, 6.718], [10.392, 9.069, 8.968], [5.655, 7.883, 12.795], [5.697, 7.204, 10.429], [6.576, 1.434, 16.428], [2.26, 1.358, 7.233], [3.602, 4.779, 7.502], [3.718, 9.927, 8.726], [8.803, 10.447, 11.517], [2.317, 4.683, 5.31], [7.732, 3.063, 9.869], [3.402, 1.35, 12.392], [7.567, 8.204, 8.558], [1.594, 2.268, 6.084], [10.159, 4.002, 5.473], [4.715, 6.122, 5.581], [6.066, 3.047, 6.387], [4.106, 5.539, 12.48], [5.583, 1.449, 9.558], [0.318, 7.854, 7.992], [0.245, 6.421, 8.765], [1.284, 10.164, 10.876], [8.157, 9.908, 6.457], [1.822, 1.439, 12.76], [4.162, 3.597, 8.444], [8.542, 4.735, 11.916], [5.092, 8.351, 11.349], [7.372, 3.883, 5.862], [3.384, 2.216, 8.045], [7.768, 0.681, 8.599], [3.17, 9.232, 7.35], [5.41, 7.195, 6.591], [4.015, 4.026, 10.042], [7.588, 5.71, 9.712], [0.938, 0.112, 12.413], [5.585, 6.609, 8.106], [2.811, 0.039, 6.456], [3.482, 0.984, 10.824], [9.612, 7.793, 6.871], [8.996, 4.578, 7.747], [4.389, 8.449, 6.659], [5.712, 3.369, 7.959], [6.116, 4.259, 11.54], [4.124, 0.006, 26.261], [9.193, 10.08, 17.447], [5.596, 0.008, 24.876], [5.956, 8.972, 20.945], [2.831, 8.764, 26.633], [8.116, 7.006, 24.682], [1.751, 8.779, 22.987], [4.21, 8.519, 22.082], [8.996, 10.07, 19.532], [8.12, 3.507, 24.683], [1.936, 0.261, 20.89], [4.124, 3.507, 26.264], [6.708, 5.26, 25.168], [4.718, 0.104, 20.836], [8.02, 7.131, 22.487], [5.591, 7.008, 24.874], [0.025, 1.757, 26.684], [0.024, 8.758, 26.686], [8.23, 3.447, 22.589], [0.019, 8.756, 19.558], [3.078, 3.465, 22.524], [9.77, 6.522, 21.639], [6.841, 3.615, 21.208], [2.871, 0.008, 24.675], [5.272, 8.756, 26.689], [9.357, 8.611, 23.061], [9.376, 3.507, 26.264], [4.25, 1.767, 22.689], [1.458, 5.262, 25.162], [1.787, 3.398, 20.952], [7.282, 0.31, 20.949], [1.645, 5.191, 22.964], [1.461, 1.759, 25.161], [0.34, 7.01, 24.871], [9.79, 3.768, 21.372], [6.711, 1.757, 25.169], [6.226, 6.518, 21.234], [1.73, 1.753, 23.025], [0.257, 8.372, 21.554], [0.379, 1.752, 21.254], [5.596, 3.508, 24.877], [6.772, 8.842, 22.959], [1.46, 8.76, 25.159], [0.345, 0.009, 24.87], [0.023, 5.259, 26.686], [5.269, 5.258, 26.69], [5.171, 8.134, 19.169], [5.777, 1.84, 21.32], [9.374, 7.008, 26.264], [8.122, 0.001, 24.683], [4.459, 3.462, 20.806], [7.176, 7.292, 17.158], [1.326, 10.078, 16.43], [8.396, 10.446, 22.669], [2.869, 3.51, 24.68], [9.379, 0.005, 26.263], [8.082, 5.26, 26.637], [8.085, 1.76, 26.638], [3.133, 0.006, 22.39], [2.829, 5.263, 26.633], [1.794, 7.004, 21.027], [7.481, 5.278, 23.13], [6.71, 8.758, 25.167], [2.864, 7.017, 24.678], [0.344, 3.51, 24.871], [2.832, 1.76, 26.632], [4.121, 7.009, 26.262], [5.273, 1.757, 26.69], [3.097, 6.927, 22.58], [4.21, 5.255, 22.55], [8.082, 8.757, 26.64], [0.686, 5.146, 21.032], [0.645, 5.728, 17.268], [4.278, 0.557, 17.724], [5.359, 5.103, 20.494], [1.543, 9.366, 13.288], [4.936, 8.781, 16.453], [3.487, 7.712, 14.053], [6.187, 4.905, 19.057], [5.769, 6.143, 14.615], [4.6, 6.186, 17.245], [3.956, 5.868, 19.946], [0.386, 5.322, 18.989], [6.872, 10.045, 18.507], [5.94, 0.897, 17.882], [0.366, 6.359, 12.153], [1.701, 7.068, 17.184], [7.949, 8.422, 20.686], [9.899, 1.338, 19.544], [0.496, 3.687, 12.934], [9.95, 1.312, 15.377], [2.477, 9.23, 18.698], [10.177, 10.281, 16.018], [6.106, 2.106, 19.099], [6.931, 1.741, 23.049], [1.351, 4.421, 16.489], [9.712, 6.115, 16.444], [9.665, 9.086, 14.911], [5.534, 7.559, 17.469], [9.972, 10.286, 21.431], [9.437, 1.729, 22.755], [8.032, 7.307, 13.797], [10.394, 4.784, 11.852]]}, "structure_after_r2SCAN": {"cell_angstrom": [10.5, 10.5, 32.0], "elements": "O Si Si Si O O O Si O O O Si Si O Si O Si Si Si O Si O O Si O O O Si Si O O O O O Si O O Si O O Si O O O O Si O O Si O O O O Si O Si O O O Si Si O O Si O O O O O O O O Hf O O Hf O O O O Hf O O Hf Hf O Hf O O O Hf O Hf O O O O O Hf O Hf O O O Hf O O Hf O O Hf Hf O O Hf O O O O Hf Hf O O O O Hf O Hf O O Hf O O O Hf O O O Hf O Hf O O Hf Tc O Tc O O O O O O O O O Tc O O O O O O Ba Tc O O O O O Tc O O Ba Tc", "tags": "1110001111100100011011100101100111000101100000110010101100000111001000012121221112122112221111122121211122121111212222112211112222121122222211211111111111111111111111111111111", "positions_angstrom": [[4.027, 2.826, 12.503], [4.428, 4.161, 11.637], [6.677, 6.999, 9.224], [1.159, 3.825, 6.099], [6.919, 7.622, 6.114], [6.469, 1.469, 6.336], [10.503, 4.206, 10.107], [7.354, 4.407, 10.689], [9.836, 0.412, 12.683], [7.484, 0.966, 11.327], [5.462, 9.733, 10.752], [8.874, 3.632, 6.424], [10.361, 4.846, 8.6], [3.83, 10.484, 13.222], [3.841, 4.795, 5.903], [1.033, 4.197, 7.686], [7.846, 0.888, 7.013], [7.148, 1.521, 9.848], [4.509, 0.231, 9.904], [4.77, 3.497, 5.504], [4.547, 6.613, 13.593], [9.645, 0.705, 10.174], [3.443, 8.435, 11.615], [8.081, 8.376, 6.998], [1.217, 0.791, 8.336], [8.436, 8.957, 11.543], [1.856, 8.238, 7.516], [3.032, 8.998, 13.119], [0.43, 10.484, 9.531], [8.982, 2.022, 6.718], [10.392, 9.069, 8.968], [5.578, 7.766, 12.837], [5.652, 7.238, 10.415], [5.655, 2.986, 16.479], [2.26, 1.358, 7.233], [3.602, 4.779, 7.502], [3.718, 9.927, 8.726], [8.795, 10.488, 11.463], [2.317, 4.683, 5.31], [7.664, 3.082, 9.847], [3.343, 1.344, 12.392], [7.567, 8.204, 8.558], [1.594, 2.268, 6.084], [10.159, 4.002, 5.473], [4.715, 6.122, 5.581], [6.066, 3.047, 6.387], [3.966, 5.513, 12.442], [5.555, 1.417, 9.549], [0.318, 7.854, 7.992], [0.245, 6.421, 8.765], [1.252, 10.162, 10.888], [8.157, 9.908, 6.457], [1.76, 1.461, 12.743], [4.162, 3.597, 8.444], [8.496, 4.57, 11.941], [5.06, 8.327, 11.404], [7.372, 3.883, 5.862], [3.384, 2.216, 8.045], [7.768, 0.681, 8.599], [3.17, 9.232, 7.35], [5.41, 7.195, 6.591], [3.98, 4.008, 10.035], [7.564, 5.727, 9.772], [0.89, 0.116, 12.42], [5.585, 6.609, 8.106], [2.811, 0.039, 6.456], [3.445, 0.985, 10.822], [9.612, 7.793, 6.871], [8.996, 4.578, 7.747], [4.389, 8.449, 6.659], [5.712, 3.369, 7.959], [6.041, 4.277, 11.558], [2.979, 1.177, 26.327], [8.4, 11.429, 17.443], [4.452, 1.178, 24.942], [4.81, 10.134, 21.034], [1.687, 9.935, 26.699], [6.972, 8.177, 24.748], [0.6, 9.971, 23.046], [3.065, 9.7, 22.173], [7.897, 11.286, 19.552], [6.975, 4.677, 24.749], [0.781, 1.458, 20.967], [2.979, 4.678, 26.33], [5.563, 6.43, 25.234], [3.541, 1.255, 20.872], [6.876, 8.298, 22.527], [4.446, 8.179, 24.94], [-1.12, 2.927, 26.75], [-1.12, 9.929, 26.752], [7.063, 4.619, 22.663], [-1.068, 9.99, 19.588], [1.951, 4.636, 22.595], [8.616, 7.721, 21.644], [5.674, 4.771, 21.293], [1.726, 1.179, 24.741], [4.127, 9.926, 26.755], [8.211, 9.79, 23.089], [8.231, 4.677, 26.33], [3.105, 2.932, 22.746], [0.313, 6.432, 25.228], [0.639, 4.569, 21.051], [6.104, 1.474, 20.974], [0.498, 6.363, 23.041], [0.316, 2.93, 25.227], [-0.805, 8.181, 24.937], [8.641, 4.96, 21.472], [5.566, 2.928, 25.235], [5.054, 7.765, 21.297], [0.588, 2.914, 23.095], [-0.88, 9.569, 21.591], [-0.782, 2.953, 21.363], [4.451, 4.679, 24.943], [5.635, 10.022, 23.008], [0.316, 9.93, 25.226], [-0.8, 1.18, 24.936], [-1.122, 6.429, 26.753], [4.125, 6.429, 26.756], [4.12, 9.431, 19.116], [4.619, 3.004, 21.36], [8.229, 8.178, 26.33], [6.977, 1.172, 24.749], [3.292, 4.644, 20.857], [6.164, 8.546, 17.131], [0.325, 11.172, 16.121], [7.227, 11.626, 22.722], [1.724, 4.68, 24.746], [8.234, 1.176, 26.329], [6.938, 6.43, 26.703], [6.94, 2.93, 26.704], [1.976, 1.182, 22.469], [1.684, 6.434, 26.699], [0.652, 8.173, 21.121], [6.344, 6.458, 23.178], [5.565, 9.928, 25.233], [1.72, 8.188, 24.744], [-0.801, 4.68, 24.937], [1.688, 2.931, 26.698], [2.976, 8.18, 26.328], [4.128, 2.928, 26.756], [1.957, 8.118, 22.659], [3.064, 6.443, 22.59], [6.938, 9.928, 26.706], [-0.448, 6.33, 21.179], [0.225, 6.851, 17.498], [3.377, 1.727, 17.463], [4.198, 6.294, 20.569], [1.467, 9.369, 13.297], [3.828, 9.808, 16.341], [3.367, 7.704, 14.048], [5.106, 6.099, 19.182], [5.447, 6.05, 14.728], [3.716, 7.289, 17.282], [2.815, 7.058, 19.972], [-0.422, 6.441, 19.076], [5.967, 11.39, 18.328], [4.97, 2.235, 17.806], [0.081, 6.499, 11.946], [1.076, 8.325, 17.58], [6.805, 9.618, 20.702], [8.754, 2.569, 19.623], [0.592, 4.026, 12.95], [8.844, 2.288, 15.032], [1.365, 10.8, 18.7], [9.142, 11.365, 15.871], [4.912, 3.3, 19.161], [5.778, 2.889, 23.096], [1.244, 5.633, 16.971], [9.438, 6.995, 16.376], [8.466, 10.017, 15.047], [4.496, 8.754, 17.483], [8.8, 11.477, 21.471], [8.285, 2.902, 22.842], [7.421, 7.583, 14.802], [10.264, 4.878, 11.797]]}, "run_times": ["melt and quench of 2 cells with the learned potential PET-MAD, 64 runs (175 atoms): 2,248 to 10,662 s each on 4 vCPUs (AMD EPYC, Intel Xeon).", "r²SCAN relaxation, 127 runs (175 atoms): 218 to 2,602 s each on 16 vCPUs (AMD EPYC, Intel Xeon).", "HSE06 single point, 2 runs (175 atoms): 895 to 1,028 s each on 16 vCPUs (AMD EPYC)."]}